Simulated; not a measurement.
{"formula": "InAl3P4", "space_group": "P-43m", "property": "point defect", "of": {"defect": "Mg on Al's site"}, "method": {"name": "r²SCAN supercell at one k-point, searched from several starting structures in PBEsol, corrected for its size, and set against HSE06's band edges", "program": "VASP 6.6.1, with our DFT code for the band edges and the permittivity, and pydefect 0.10.1 for the correction", "known_error": "Twenty-four acceptors' levels were 0.26 eV from measured ones on average, and mostly too deep, and localised holes were up to 0.8 eV too deep; formation energies were 0.5 eV off for Schottky and Frenkel pairs, nearly all in halides, and a like calculation of neutral oxygen vacancies was 0.8 eV off."}, "notes": ["Charges from +1 to −1 were calculated, in a supercell of 48 atoms whose images lie 9.7 Å apart. There, at one mean-value k-point, away from Γ, VASP relaxed eight defect structures with PBEsol, and then, with r²SCAN, the best at each charge that the defect held. A relaxation stops, often at its first step in the second functional, once it is predicted to gain under 4 meV more in the first or 8 meV in the second, and that gain is counted. One that runs out of steps may have up to 50 meV left. The size correction (after Kumagai and Oba) uses a static permittivity of 10.2.", "The remaining notes are on the crystal's structure and ground state.", "The gap in r²SCAN is typically 20 to 30% too narrow, by our tests."], "caution": "Some of these results are doubtful; see the notes after them.", "structure": {"cell": {"a": 5.58}, "sites": [["In", "1a", 0, 0, 0], ["Al", "3c", 0, 0.5, 0.5], ["P", "4e", 0.261, 0.261, 0.261]], "relaxed_in": "r²SCAN", "starting_structure": "an ordered model of a disordered alloy, made by putting other elements into a structure from the Materials Project or the Crystallography Open Database and relaxing it with the learned potential PET-OMat"}, "values": {"host_band_gap_eV": 2.41, "stable_charges": [0, -1], "further_charges_may_be_stable": true, "transition_levels": [{"charges": "0/-1", "above_valence_band_eV": null, "below_conduction_band_eV": null}], "formation_energy_with_fermi_level_at_valence_band_top_eV": {"0": null, "-1": 1.68}, "formation_energy_with_fermi_level_in_mid_gap_eV": 0.48, "growth_for_these_energies": {"favours_the_defect": "most", "chemical_potentials_from_elements_at_0_K_eV": {"Mg": -1.25, "Al": -1.3}, "in_equilibrium_with": ["the phases into which the crystal would decompose, in its place", "solid InP from the Materials Project", "solid Mg₃P₂ from the Materials Project", "solid MgP₄ from the Materials Project"]}, "unpaired_electrons": {"0": 1, "-1": 0}}, "ground_state": {"method": "r²SCAN", "program": "our DFT code", "energy_above_hull_meV_per_atom": 12, "magnetic_order": "none"}, "notes_on_the_results": {"notes": ["Aligned by the mean electrostatic potential, HSE06's valence-band top lies 0.30 eV below r²SCAN's, and its conduction-band bottom 0.05 eV above r²SCAN's, whose gap is 2.06 eV with the supercell's settings. Unless it is said below, a deep level stays put while those edges move, so its depth changes by that edge's shift.", "With r²SCAN, VASP also ran the states that are stable or nearly so in a larger supercell, of 96 atoms whose images lie 13.7 Å apart, but at a charge of 0, a carrier that was held in the first cell didn't stay localised there. So they all keep the first cell's energies, of which that state's is less sure than usual.", "It isn't known whether the defect can turn positive.", "At a charge of −1, it has 4 P at 2.49 Å, where Al had 4 P at 2.38 Å. At a charge of 0 the defect has the localised hole. 40% of its orbital is on one P, with 22% in all on two more P and 6% on one In nearby. The first P's 2 bonds to Al, of 2.34 Å, lengthen by 0.05 Å, its bond to In, of 2.49 Å, lengthens by 0.08 Å, and its bond to Mg, of 2.49 Å, lengthens by 0.22 Å.", "These energies put the crystal 12 meV per atom above its competing phases of other formulas, which is within the functional's error, so it is taken as level with them, which narrows the chemical potentials' range or fixes them.", "The following capture's numbers are only for information, and aren't settled, since the energy of one of its two charges isn't. At a charge of 0 the defect can capture an electron from the conduction-band bottom, which frees 2.20 eV. The atoms then move, by 2.3 amu^½ Å in mass-weighted distance, and give 0.40 eV to phonons, so the emission peaks at 1.80 eV. Of that relaxation, 0.06 eV is the correction for the cell's size, mostly for the ions' polarisation beyond it. The motion and its forces are only those within the cell. By the forces that set off that motion, the phonons' mean energy is 36 meV, and so the Huang–Rhys factor is 11. That makes the band 0.28 eV wide at half its height in the cold, and 0.37 eV at 300 K. The two states' parabolas cross 2.0 eV up, which is the classical barrier to capture without light. Any error in HSE06's gap passes into these energies.", "At a charge of 0 the hole was trapped only in the first supercell, so it may be shallow, and that charge's energy and levels aren't settled.", "These numbers aren't settled, and are only for information. With the Fermi level at the valence-band top, the formation energy came out at 1.48 eV at a charge of 0. A localised carrier's energy is from an orbital of the distorted cell without it, and moves with its band edge from r²SCAN to HSE06. Counted from the valence-band top, the runs put the level (0/−1) at 0.20 eV.", "With the Fermi level less than 0.73 eV below the conduction-band bottom its energy is below zero, so it would form until it had pushed the Fermi level back.", "Only the nearest neighbours are listed, so longer bonds may be left out. HSE06 often makes so wide a gap too narrow, by a few tenths of an eV or, in the widest, by over 2 eV, so levels may lie further from one edge or both than is given, and one just inside the true gap may be missed. The edges' error also passes into the formation energies of charged states, and of those with a shallow or localised carrier."]}, "run_times": {"this_property": ["Our DFT code, r²SCAN single point (8 atoms, 54 k-points): 6 s on 4 vCPUs (AMD EPYC).", "Our DFT code, HSE06 single point (8 atoms, 54 k-points): 10 s on 16 vCPUs (AMD EPYC).", "Our DFT code, r²SCAN single point with band energies (8 atoms, 108 k-points, bands at 4 k-points): 5 s on 4 vCPUs (AMD EPYC).", "Our DFT code, r²SCAN DFPT Γ-point phonons, permittivity and Born charges with their ground state (8 atoms, 5×5×5 k-mesh, 5×5×5 k-mesh for the density and further k-points of its own for the field's response): 13 s on 16 vCPUs (AMD EPYC).", "pydefect, finite-size charge corrections, 11 runs: 2 to 3 s each on 4 vCPUs, summing to 23 s.", "Its runs, timed or not, include those on the perfect crystal, and any on an element, but not those behind its hull of competing phases."]}}